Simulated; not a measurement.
{"formula": "Zr2Cr30P19", "space_group": "P-6", "property": "a calculation that gave no result", "of": {"calculation": "relaxation and ground state"}, "method": {"name": "r²SCAN", "program": "dft"}, "structure": {"cell": {"a": 14.863, "c": 3.264}, "sites": [["Zr", "1a", 0, 0, 0], ["Zr", "1d", "1/3", "2/3", 0.5], ["Cr", "3j", 0.0788, 0.2701, 0], ["Cr", "3j", 0.1771, 0.4926, 0], ["Cr", "3j", 0.2749, 0.1325, 0], ["Cr", "3j", 0.4072, 0.0481, 0], ["Cr", "3j", 0.488, 0.2649, 0], ["Cr", "3k", 0.0202, 0.8453, 0.5], ["Cr", "3k", 0.0632, 0.5409, 0.5], ["Cr", "3k", 0.1486, 0.7513, 0.5], ["Cr", "3k", 0.3776, 0.3099, 0.5], ["Cr", "3k", 0.5802, 0.1894, 0.5], ["P", "1e", "2/3", "1/3", 0], ["P", "3j", 0.0337, 0.7469, 0], ["P", "3j", 0.1778, 0.6516, 0], ["P", "3j", 0.4915, 0.4273, 0], ["P", "3k", 0.0752, 0.3814, 0.5], ["P", "3k", 0.1576, 0.0173, 0.5], ["P", "3k", 0.3939, 0.1501, 0.5]], "relaxed_in": null, "starting_structure": "a calculated one from the Materials Project"}, "notes_on_the_results": {"notes": ["It was stopped before it finished."]}, "run_times": {"relaxation_and_ground_state": ["The learned potential PET-OMat, first guess at the structure, which DFT may not use (51 atoms): 12 s on 4 vCPUs (AMD EPYC).", "r²SCAN single point, 69 runs: from 66 s (51 atoms, 108 k-points, light settings) to 36 min (51 atoms, 240 k-points, spin-polarised) on 16 vCPUs, summing to 12 h.", "r²SCAN single point, 29 runs (51 atoms, 108 k-points, spin-polarised, light settings): 11 to 59 min each on 32 vCPUs, summing to 13 h.", "r²SCAN relaxation, with its SCF unconverged (51 atoms, 108 k-points, spin-polarised): 9.7 min on 16 vCPUs (AMD EPYC).", "r²SCAN relaxation (51 atoms, 108 k-points, spin-polarised, 9 steps): 3.0 h on 32 vCPUs (Intel Xeon).", "r²SCAN relaxation (51 atoms, 99 k-points, spin-polarised, 3 steps): 34 min on 16 vCPUs (Intel Xeon).", "r²SCAN single point, with its SCF unconverged, 26 runs (51 atoms, 108 k-points, spin-polarised, light settings): 10 to 72 min each on 16 vCPUs, summing to 12 h.", "r²SCAN single point, with its SCF unconverged (102 atoms, 96 k-points, spin-polarised, light settings): 2.0 h on 32 vCPUs (Intel Xeon).", "Together these used 962 vCPU-hours."]}}